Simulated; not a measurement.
{"formula": "Cu(SCN)2", "space_group": "P-1", "property": "surface energy and band edges", "of": {"face": "(1 0 1)", "termination": "CuS2C2N2, with CuS2C2N2 at 3.12 Å beneath it as cut"}, "method": {"name": "r²SCAN+rVV10 on a slab, with HSE06 for the band edges that are marked so", "program": "dft", "known_error": "Magnets with a gap are untested, and on ten faces of other crystals ionisation energies were on average 0.8 eV too low in r²SCAN and 0.4 eV off in HSE06, and up to 1.7 and 1.1 too low."}, "notes": ["The slab was started in the crystal's magnetic order, and no other was tried at the face.", "Layers, chains or molecules can stay where the learned potential left them, with forces under the limit, so the outer atoms' moves are unsure.", "The moments are sizes, for each element's outermost atoms, however deep those lie. Each is within a sphere whose radius is about 0.4 of its atom's shortest bond, so a change in that bond at the face changes the value by that alone.", "The cut breaks no bond between nearest neighbours.", "The slab's atoms weren't shaken in DFT, so any distortion that orders the orbitals at the face may have been missed. In our tests with a U on six faces whose ions have a choice of orbitals, shaking lowered two surface energies, by 12 and 23%.", "The slab is bare and stoichiometric. A learned potential (PET-OMat) chose its cut and starting positions, from which r²SCAN+rVV10 relaxed it, with its middle held. A reconstruction may have been missed.", "The remaining notes are on the crystal's structure and ground state.", "Without a U, the gap in r²SCAN+rVV10 of a compound with moments on an open d shell can be several times too narrow.", "r²SCAN+rVV10 can choose the wrong magnetic order, or give one to a crystal that really has none."], "structure": {"cell": {"a": 3.829, "b": 5.47, "c": 6.006, "alpha": 79.43, "beta": 85.27, "gamma": 71.05}, "sites": [["Cu", "1a", 0, 0, 0], ["C", "2i", 0.2268, 0.513, 0.7868], ["N", "2i", 0.1621, 0.7196, 0.8379], ["S", "2i", 0.3232, 0.2249, 0.7145]], "relaxed_in": "r²SCAN+rVV10", "starting_structure": "a measured one from the Crystallography Open Database", "slab": {"atoms": 84, "thickness_A": 18.7, "surface_cell": {"a": 6.85, "b": 10.94, "gamma": 88.8}}}, "values": {"surface_energy_J_per_m2": 0.16, "ionisation_energy_eV": 6.4, "electron_affinity_eV": 5.5, "ionisation_energy_hse06_eV": 7.0, "electron_affinity_hse06_eV": 4.73, "gap_at_face_eV": 0.9, "tensile_surface_stress_averaged_over_directions_N_per_m": 0.0, "outer_atoms_move_out_from_slab_middle_A": {"S": 0.03, "C": 0.01, "N": 0.0, "Cu": -0.11}, "moment_within_spheres_of_topmost_atoms_μB": {"Cu": 0.47}, "their_moment_within_spheres_in_the_crystal_μB": {"Cu": 0.48}}, "ground_state": {"method": "r²SCAN+rVV10", "program": "dft", "energy_above_hull_meV_per_atom": 341, "magnetic_order": "antiferromagnetic"}, "run_times": {"this_property": ["The learned potential PET-OMat, first guess at the structure, which DFT may not use (14 atoms): 10 s on 4 vCPUs (AMD EPYC).", "The learned potential PET-OMat, screening and relaxations of candidate slabs, 3 runs (at most 96 atoms): from 84 s (1 face) to 8.8 min (14 faces) on 16 vCPUs, summing to 12 min.", "r²SCAN+rVV10 relaxation in a fixed cell (28 atoms, 12 k-points, spin-polarised, cell with vacuum, 5 steps): 16 s on 16 vCPUs (AMD EPYC).", "r²SCAN+rVV10 single point, 12 runs (spin-polarised): from 7 s (14 atoms, 144 k-points) to 56 s (42 atoms, 24 k-points, cell with vacuum) on 16 vCPUs, summing to 5.0 min.", "r²SCAN+rVV10 relaxation in a fixed cell, 5 runs (spin-polarised, cell with vacuum): from 28 s (70 atoms, 9 k-points, 2 steps) to 74 s (42 atoms, 9 k-points, 5 steps) on 16 vCPUs, summing to 4.4 min.", "r²SCAN+rVV10 single point with band energies, 5 runs (spin-polarised): from 7 s (14 atoms, 36 k-points, bands at 1 k-point) to 2.2 min (84 atoms, 15 k-points, bands at 17 k-points, cell with vacuum) on 16 vCPUs, summing to 4.6 min.", "HSE06 single point with band energies (14 atoms, 36 k-points, bands at 3 k-points, spin-polarised): 31 s on 16 vCPUs (Intel Xeon).", "HSE06 single point, 3 runs (spin-polarised, cell with vacuum): from 48 s (28 atoms, 9 k-points) to 4.0 min (56 atoms, 6 k-points) on 16 vCPUs, summing to 8.4 min.", "Together these used 9.5 vCPU-hours.", "These runs were for 3 cuts of its faces together."]}}